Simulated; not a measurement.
{"formula": "V5Ru4Pt", "space_group": "P4/mmm", "property": "magnetic ground state among collinear orders", "method": {"name": "r²SCAN", "program": "dft", "known_error": "On metals of V to Ni other than oxides and halides in our tests, it told rightly whether a magnet has a net moment or is an antiferromagnet in 82 of 96, made strong magnets' net moments 14% too large on average, and gave moments to 13 of 22 that have no magnetic order. Its competing phases and elements may have used any of our builds. Put on one zero, their energies agreed within 0.13 meV per atom in nine of ten, but about one magnetic run in fifty ended in another state."}, "notes": ["The moments are spins alone, and a site's is that within a sphere whose radius is about 0.4 of its atom's shortest bond.", "A label such as V1 counts that element's sites, in the structure's order.", "The values with spin–orbit coupling rest on a further run, with no atom moved and the spins started along c. All the others leave it out.", "The polarisation is averaged over about 0.1 eV.", "Moments that are too large can reverse the polarisation's sign, as they do in iron.", "In our tests r²SCAN made most magnetic metals' net moments too large, a few by over half. A weak moment can be several times too large, and even a large one may not be real."], "caution": "Some of these results are doubtful; see the notes after them.", "structure": {"cell": {"a": 2.903, "c": 16.363}, "sites": [["V", "1a", 0, 0, 0], ["V", "2g", 0, 0, 0.1921], ["V", "2g", 0, 0, 0.3878], ["Ru", "2h", 0.5, 0.5, 0.0951], ["Ru", "2h", 0.5, 0.5, 0.278], ["Pt", "1d", 0.5, 0.5, 0.5]], "relaxed_in": "r²SCAN", "starting_structure": "a calculated one from the Alexandria database"}, "values": {"magnetic_order": "ferrimagnetic", "kind_of_order_is_decided_in_this_method": false, "net_moment_μB_per_formula_unit": 0.96, "magnetisation_T": 0.081, "site_moments_μB": {"V1": [0.74, 0.67], "V2": [0.24, 0.04], "V3": [1.37, -1.37], "Ru2": -0.05}, "spin_polarisation_at_fermi_level_percent": 28, "with_spin_orbit": {"sizes_of_spin_moments_μB": {"V": {"from": 0.02, "to": 1.36}}, "net_spin_moment_μB_per_formula_unit": 0.93}, "without_it_on_the_same_k_points": {"sizes_of_spin_moments_μB": {"V": {"from": 0.03, "to": 1.38}}, "net_spin_moment_μB_per_formula_unit": 0.95}, "list_of_orders": [{"order": "spins opposed in none of the V3–V3 pairs at 2.90 Å, all of the V1–V2 pairs at 3.14 Å, all of the V2–V3 pairs at 3.19 Å and none of the V3–V3 pairs at 3.68 Å", "energy_meV_per_magnetic_atom": 0}, {"order": "spins opposed in none of the V3–V3 pairs at 2.90 Å, all of the V1–V2 pairs at 3.14 Å, all of the V2–V3 pairs at 3.19 Å and all of the V3–V3 pairs at 3.68 Å", "energy_meV_per_magnetic_atom": 13.7}, {"order": "spins opposed in none of the V3–V3 pairs at 2.90 Å, none of the V1–V2 pairs at 3.14 Å, all of the V2–V3 pairs at 3.19 Å and none of the V3–V3 pairs at 3.68 Å", "energy_meV_per_magnetic_atom": 15.4}]}, "ground_state": {"method": "r²SCAN", "program": "dft", "energy_above_hull_meV_per_atom": 77}, "notes_on_the_results": {"notes": ["By their coarse meshes of k-points, the list's energies can be several meV off.", "The magnetic order is undecided, since the runs disagree on how the lowest states rank. One of them has opposed spins and no net moment, and the values are for another. Spins are opposed in all of the V3–V3 pairs at 2.90 Å and in none at 3.67 Å.", "This is the lowest state found from 30 collinear starts. The list's distances and energies, per magnetic atom, are from rougher runs with fewer k-points, on the structure relaxed from parallel spins. The order that ends lowest has all of V3–V3 at 2.90 Å, none of V1–V2 at 3.14 Å, none of V2–V3 at 3.19 Å and none of V3–V3 at 3.68 Å opposed. With the two compared states relaxed and with the full k-points, this state lies 13.6 meV per magnetic atom below the state that parallel spins led to. The order that is lowest in the list ends 13.6 meV per magnetic atom above this one. Some spins of a parallel start turned over by themselves, so there is no relaxed parallel state to compare with. The list leaves out further states, from +19.8 up. The atoms that count as magnetic here are 3/5 of the V.", "This order ends lower than any in the list, after a relaxation that shifts atoms by up to 0.13 Å."]}}